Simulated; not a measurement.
{"material": "amorphous Si₅₂B₃₆Sr₁₂ oxide", "family": "silicate glasses and oxynitrides", "design": {"base": "Si", "second": "B", "second_percent": 36, "third": "Sr", "third_percent": 12, "fourth": null, "fourth_percent": 0, "nitrogen": 0}, "nominal_atomic_percent": {"B": 13.33, "O": 62.96, "Si": 19.26, "Sr": 4.44}, "method": "One cell of this glass, which learned potentials quenched from the melt and DFT then relaxed. One cell's values scatter about the glass's. Springs kept the hot anions from pairing. So fast a quench leaves more disorder than a real glass has, and the composition may really crystallise or unmix. VASP then calculated the cells in r²SCAN+rVV10 at one k-point, without spin. A cell counts as relaxed if no force is over 0.15 eV/Å. A learned potential proposes how the ions follow a strain or a field, and directions in which it slides are pinned. That can leave one cell's modulus a fifth too high. The moduli are Voigt's averages, an upper bound. Neighbours are counted within 1.32 times the cation's usual distance to its three nearest anions, and their means are over the cations. The mean bond length averages each kind of bond's median. The formation energy is from the elements' crystals and molecules, whose runs had their own cutoff and k-meshes, with no correction. The electrons' responses are plain r²SCAN's. The spectrum is of independent electrons on a finer mesh, with the empty bands raised by HSE06's shift. Tauc's line is fitted where α is 30,000 to 200,000 per cm, and no gap is given where it ends well below the cells' lowest transitions. The index is at 633 nm, from ε∞ in a finite field, with that spectrum's dispersion.", "check_against_measurements": {"summary": "Against measurements on dense films and bulk glasses of oxides and oxynitrides, this method's mean error, and its root-mean-square error in a change, were: density 1% low and 5% (45 cases); Young's modulus 18% low and 21% (29 cases); index 1% high and 3% (34 cases); dielectric constant κ 3% low and 37% (76 cases); Tauc gap 13% low and 23% (31 cases, and 1 with no value). Over amorphous materials of all sorts, they were 1% high and 2% for 50 bond lengths, and 1% high and 13% for 53 coordination numbers. No formation energy or thermal conductivity was compared.", "properties": {"density": {"bar": "met", "least_change_taken_as_resolved": "12%"}, "Young's modulus": {"bar": "missed, with an error in a change of 21% (23% among films), against a bar of 11% and 64% for predicting no change", "least_change_taken_as_resolved": "26%"}, "refractive index": {"bar": "missed, with an error in a change of 4.1% among films, against a bar of 3.5% and 19% for predicting no change", "least_change_taken_as_resolved": "7%"}, "dielectric constant κ": {"bar": "missed, with an error in a change of 37% (45% among films), against a bar of 15% and 90% for predicting no change", "least_change_taken_as_resolved": "57%"}, "Tauc gap": {"bar": "missed, with an error in a change of 23%, against a bar of 9% and 39% for predicting no change", "least_change_taken_as_resolved": "26%"}, "mean bond length": {"bar": "missed, with an error in a change of 2.7% among films, against a bar of 2% and 22% for predicting no change", "least_change_taken_as_resolved": "4%"}, "mean coordination number": {"bar": "missed, with an error in a change of 13% (15% among films), against a bar of 10% and 69% for predicting no change", "least_change_taken_as_resolved": "17%"}}}, "atoms_in_the_cell": {"B": 14, "O": 65, "Si": 20, "Sr": 4}, "density_g_per_cm3": 2.465, "youngs_modulus_gpa": 36.75, "mean_coordination": 4.026, "mean_bond_length_angstrom": 1.774, "formation_energy_ev_per_atom": -2.87, "bulk_modulus_gpa": 21.973, "shear_modulus_gpa": 15.046, "failures": [], "structure_from_the_learned_potential": {"cubic_cell_side_angstrom": 11.3, "positions_angstrom": {"B": [[5.32, 0.411, 4.717], [8.192, 3.408, 5.305], [2.987, 8.705, 5.203], [9.723, 7.56, 1.725], [0.847, 3.773, 11.03], [4.111, 5.396, 2.971], [2.767, 0.74, 9.733], [7.823, 5.091, 10.049], [10.242, 0.203, 8.315], [9.708, 2.274, 3.831], [3.792, 4.368, 7.67], [0.672, 1.308, 10.756], [5.107, 9.667, 6.073], [3.848, 3.552, 1.594]], "O": [[2.019, 4.211, 10.444], [5.289, 4.834, 3.367], [0.242, 4.295, 0.767], [11.157, 0.953, 7.686], [3.224, 4.619, 2.229], [6.695, 2.752, 2.377], [3.481, 10.952, 9.318], [5.786, 7.198, 1.243], [8.178, 8.073, 4.747], [1.379, 7.23, 10.361], [1.648, 7.227, 1.829], [3.782, 8.76, 1.647], [9.988, 0.985, 3.371], [7.451, 5.203, 1.924], [3.826, 9.723, 5.416], [10.033, 9.843, 4.523], [10.613, 7.434, 0.725], [8.686, 9.333, 9.802], [4.086, 2.412, 2.287], [7.438, 5.25, 8.688], [0.448, 10.519, 2.741], [10.182, 7.589, 3.039], [10.114, 3.345, 3.161], [5.683, 0.507, 3.381], [1.466, 0.494, 9.993], [7.821, 8.507, 7.429], [10.603, 7.451, 5.564], [10.327, 8.08, 8.143], [4.458, 8.116, 10.364], [3.822, 6.668, 3.26], [7.937, 0.174, 0.001], [5.739, 8.342, 5.872], [7.573, 4.22, 4.394], [5.611, 0.968, 0.76], [4.233, 4.245, 8.99], [0.34, 0.82, 0.701], [8.904, 2.315, 4.961], [4.976, 9.732, 7.596], [6.057, 11.147, 9.623], [9.682, 5.699, 7.283], [8.387, 7.577, 1.477], [1.249, 10.064, 7.17], [1.807, 5.401, 5.038], [5.875, 10.768, 5.521], [7.188, 6.26, 6.409], [3.359, 1.945, 9.936], [9.982, 10.192, 0.709], [3.428, 5.634, 7.307], [9.504, 10.555, 7.639], [4.433, 1.39, 5.141], [3.802, 3.36, 6.78], [2.826, 7.737, 6.167], [10.032, 0.304, 9.706], [4.879, 1.137, 7.68], [7.277, 6.202, 10.735], [1.12, 9.426, 0.463], [0.323, 2.577, 10.442], [8.085, 3.733, 6.626], [5.999, 9.691, 0.542], [2.342, 8.609, 3.979], [8.49, 4.112, 10.55], [4.293, 3.716, 0.305], [2.333, 1.223, 6.851], [0.959, 6.477, 7.362], [0.537, 0.411, 5.152]], "Si": [[6.748, 4.254, 3.024], [3.452, 3.534, 10.226], [5.512, 1.616, 2.231], [4.909, 11.059, 8.501], [2.897, 7.867, 2.662], [3.832, 1.742, 6.599], [7.235, 6.543, 1.026], [10.737, 6.911, 7.092], [6.346, 11.118, 11.21], [9.087, 9.112, 8.234], [9.759, 8.27, 4.46], [9.159, 10.608, 10.689], [0.903, 7.76, 0.43], [2.213, 6.216, 6.299], [1.018, 0.24, 6.714], [8.143, 5.215, 7.239], [7.238, 7.852, 6.023], [0.208, 10.548, 1.163], [10.904, 11.105, 4.003], [4.949, 8.434, 0.545]], "Sr": [[9.539, 2.779, 0.817], [2.251, 8.706, 8.78], [5.593, 7.039, 8.63], [0.571, 5.113, 3.027]]}}, "structure_relaxed_by_dft": {"cubic_cell_side_angstrom": 11.233, "positions_angstrom": {"B": [[5.327, 0.408, 4.66], [8.144, 3.33, 5.308], [2.92, 8.701, 5.233], [9.68, 7.513, 1.659], [0.798, 3.747, 10.915], [4.076, 5.41, 3.041], [2.789, 0.747, 9.68], [7.714, 5.05, 10.023], [10.175, 0.177, 8.224], [9.658, 2.232, 3.81], [3.805, 4.348, 7.641], [0.628, 1.301, 10.611], [5.083, 9.607, 6.026], [3.795, 3.586, 1.633]], "O": [[1.976, 4.122, 10.294], [5.255, 4.832, 3.422], [0.238, 4.281, 0.742], [11.06, 0.953, 7.579], [3.179, 4.635, 2.303], [6.647, 2.793, 2.361], [3.494, 10.877, 9.28], [5.729, 7.223, 1.292], [8.125, 7.954, 4.698], [1.481, 7.074, 10.306], [1.645, 7.199, 1.848], [3.73, 8.793, 1.69], [9.93, 0.951, 3.305], [7.415, 5.26, 1.982], [3.776, 9.716, 5.42], [9.973, 9.751, 4.45], [10.581, 7.354, 0.671], [8.591, 9.263, 9.738], [4.04, 2.421, 2.289], [7.361, 5.226, 8.656], [0.489, 10.418, 2.681], [10.12, 7.496, 2.982], [10.061, 3.321, 3.161], [5.683, 0.511, 3.32], [1.461, 0.549, 9.824], [7.748, 8.401, 7.364], [10.557, 7.376, 5.515], [10.247, 7.994, 8.101], [4.423, 8.152, 10.334], [3.822, 6.699, 3.299], [7.93, 0.198, 0.024], [5.668, 8.268, 5.788], [7.57, 4.176, 4.394], [5.589, 1.049, 0.713], [4.251, 4.217, 8.957], [0.379, 0.786, 0.639], [8.875, 2.249, 4.96], [4.997, 9.651, 7.558], [6.079, 11.093, 9.561], [9.583, 5.625, 7.194], [8.347, 7.602, 1.391], [1.231, 9.999, 7.126], [1.879, 5.387, 4.995], [5.871, 10.685, 5.457], [7.079, 6.165, 6.356], [3.422, 1.914, 9.961], [9.947, 10.083, 0.691], [3.443, 5.624, 7.294], [9.416, 10.465, 7.563], [4.454, 1.401, 5.087], [3.802, 3.351, 6.741], [2.782, 7.732, 6.202], [10.009, 0.253, 9.628], [4.862, 1.121, 7.624], [7.149, 6.163, 10.696], [1.146, 9.334, 0.364], [0.205, 2.562, 10.345], [7.975, 3.641, 6.631], [5.965, 9.702, 0.593], [2.26, 8.584, 4.015], [8.368, 4.066, 10.536], [4.231, 3.792, 0.348], [2.329, 1.22, 6.783], [0.939, 6.369, 7.325], [0.553, 0.389, 5.073]], "Si": [[6.716, 4.276, 3.05], [3.451, 3.518, 10.187], [5.478, 1.65, 2.205], [4.918, 10.982, 8.456], [2.865, 7.871, 2.701], [3.828, 1.738, 6.537], [7.166, 6.562, 1.041], [10.66, 6.826, 7.043], [6.334, 11.102, 11.152], [9.001, 9.026, 8.171], [9.702, 8.177, 4.402], [9.11, 10.522, 10.623], [0.947, 7.655, 0.404], [2.223, 6.189, 6.286], [1.014, 0.241, 6.642], [8.042, 5.14, 7.203], [7.154, 7.75, 5.956], [0.249, 10.451, 1.103], [10.855, 11.005, 3.929], [4.9, 8.459, 0.591]], "Sr": [[9.474, 2.744, 0.832], [2.238, 8.674, 8.778], [5.518, 7.024, 8.603], [0.583, 5.063, 3.022]]}}, "run_times": ["melt and quench on the learned potential PET-MAD-S 1.6 (with VASP's single points, to correct its pressure), 6 runs (97 to 103 atoms): 4,350 to 5,106 s each on 4 vCPUs (Intel Xeon).", "r²SCAN+rVV10 relaxation in VASP, 6 runs (97 to 103 atoms): 294 to 1,303 s each on 16 vCPUs (AMD EPYC, Intel Xeon).", "r²SCAN response to a field in VASP, 4 runs (97 to 100 atoms): 801 to 1,680 s each on 16 vCPUs (AMD EPYC, Intel Xeon).", "r²SCAN+rVV10 force constants in VASP, 4 runs (97 to 100 atoms): 436 to 774 s each on 16 vCPUs (AMD EPYC, Intel Xeon).", "r²SCAN+rVV10 elastic constants in VASP, 6 runs (97 to 103 atoms): 683 to 1,530 s each on 16 vCPUs (AMD EPYC, Intel Xeon).", "HSE06 levels in VASP, 4 runs (97 to 100 atoms): 129 to 212 s each on 16 vCPUs (AMD EPYC).", "r²SCAN optical spectrum in VASP, 4 runs (97 to 100 atoms): 454 to 881 s each on 16 vCPUs (AMD EPYC, Intel Xeon).", "r²SCAN response to a field in VASP (again, by damped steps, as the Born charges had missed their sum rule), 2 runs (97 atoms): 1,309 to 3,187 s each on 16 vCPUs (AMD EPYC)."]}